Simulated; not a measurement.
{"formula": "NbVMo", "space_group": "I4mm", "property": "orbital make-up of the electronic states", "method": {"name": "r²SCAN, with Löwdin's projections of the states", "program": "our DFT code", "known_error": "In our tests on 61 crystals, our DFT code and VASP agreed within 0.05 eV on a centre and 1 point on a share nine times in ten, but another choice of orbitals often changes a share by 10 to 60% of itself, and typically moves a centre by 0.1 eV, or by 0.3 for an early metal's d and 0.7 for a metal's p."}, "notes": ["Our DFT code projects the states on free atoms' orbitals, made orthogonal by Löwdin's method, and our own script averages over energy, so counts and shares are approximate.", "A shell's centre is the mean energy of the middle 80% of its filled states, over all its element's atoms, and its marks are the means around their 10% and 90% points. Its count includes its share of the bonds, so a formally empty shell has one too.", "Energies are from the Fermi level, and states are counted down to −17 eV. A shell may have gaps between its marks, so its centre is a mean and needn't be a level. Weight in a distant band can pull a mark far out, and the centre too.", "Densities of states are of both spins, and are converged to about 5%, except beside narrow peaks and in dips. Those at the Fermi level are averaged over about 0.1 eV, so beside a steep edge they take in its tail.", "The rest of the states lies in shells that aren't named, such as most elements' outer s, or in no orbital, as between the atoms. Most metals' empty p shells aren't projected on, so their neighbours' counts and shares take in part of that weight."], "caution": "The crystal's structure or ground state is in some doubt; see the notes after the results.", "values": {"filled_shells": {"Nb 4d": {"electrons_per_atom": 4.3, "centre_eV": -1.97, "lower_mark_eV": -3.7, "upper_mark_eV": -0.4}, "V 3d": {"electrons_per_atom": 3.9, "centre_eV": -1.42, "lower_mark_eV": -3.2, "upper_mark_eV": -0.3}, "Mo 4d": {"electrons_per_atom": 5.3, "centre_eV": -2.05, "lower_mark_eV": -3.7, "upper_mark_eV": -0.5}}, "states_at_the_fermi_level_per_eV_per_atom": 1.0, "mean_states_per_eV_per_atom_in_ranges_from_the_fermi_level": {"−1.5 to 0 eV": 1.43, "−0.3 to 0 eV": 1.25, "0 to 0.3 eV": 0.77, "0 to 1.5 eV": 0.61}, "shares_at_the_fermi_level_percent": {"V 3d": 37, "Nb 4d": 24, "Mo 4d": 24, "the rest": 15}, "states_at_the_fermi_level_per_eV_per_atom_of_its_element": {"Nb 4d": 0.73, "V 3d": 1.12, "Mo 4d": 0.71}}, "structure": {"cell": {"a": 3.133, "c": 9.517}, "sites": [["Nb", "2a", 0, 0, 0], ["V", "2a", 0, 0, 0.3245], ["Mo", "2a", 0, 0, 0.6728]], "relaxed_in": "r²SCAN", "starting_structure": "a calculated one from the Alexandria database"}, "ground_state": {"method": "r²SCAN", "program": "our DFT code", "energy_above_hull_meV_per_atom": 51, "magnetic_order": "none"}, "notes_on_the_results": {"notes": ["Within 1.5 eV of the Fermi level the density of states, per eV and atom and averaged over about 0.1 eV, is highest (1.66) at −0.50 eV. It stays above half of that from −2.28 to +0.13 eV, which reaches beyond those 1.5 eV. Within 1.5 eV of the Fermi level it is lowest (0.44) at +0.55 eV.", "The remaining notes are on the crystal's structure and ground state.", "Another structure of this formula, one built by analogy with a form of NbVCr, in space group Imma, lies 13 meV per atom below the crystal."]}, "run_times": {"this_property": ["Our DFT code, r²SCAN single point with density of states (3 atoms, 12×12×12 k-mesh, 22×22×22 k-mesh for the density of states): 41 s on 4 vCPUs (AMD EPYC)."]}}